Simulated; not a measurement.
{"formula": "ZnInSnS4", "space_group": "Imma", "property": "optical response and colour of a metal", "method": {"name": "r²SCAN", "program": "dft", "known_error": "In our tests on 21 metals, its reflectance near 633 nm missed the measured one by 4 percentage points in the median, but by 19 to 28 in copper, TiN and AuAl₂, and in an earlier test by 38 in VN."}, "notes": ["The spectrum is that of independent particles, without local fields or spin–orbit coupling. The free electrons' damping isn't calculated, but taken as 0.1 eV. The transitions between bands are smeared by 0.1 eV, and their lifetimes, which would smooth peaks and dips, are left out.", "A reflectance is a flat surface's at normal incidence, and the colour is that of its mirror reflection in daylight. They and ε are means over polarisations. The film is free-standing and has that mean ε, and the sunlight is AM1.5G. The sphere is far smaller than the wavelength, and a value for a range is a mean over photon energy.", "The lowest plasmon is taken as the first energy at which ε₁ rises through zero with an ε₂ under 2, or under 5 if that zero is sharp. The strongest peak of energy loss can lie far higher."], "values": {"unscreened_plasma_energy_of_free_electrons_eV": 2.54, "least_unscreened_plasma_energy_over_polarisations_eV": 2.21, "polarisation_of_plasmon_and_onset": "along b", "lowest_plasmon_eV": 1.03, "interband_onset_eV": null, "width_of_clear_window_above_plasmon_eV": 0.49, "reflectance_percent": {"450 nm": 28, "550 nm": 24, "633 nm": 20, "650 nm": 20}, "permittivity_at_633_nm": {"ε1": 6.7, "ε2": 1.1}, "interband_ε2": {"0.5 eV": 0.2, "0.75 eV": 0.01, "1 eV": 0.15, "1.25 eV": 0.86, "1.5 eV": 1.2, "2 eV": 0.88, "3 eV": 3.6, "5 eV": 11}, "colour_CIELAB": {"L*": 56, "a*": -3, "b*": -7, "C*": 7}, "sunlight_absorbed_by_an_opaque_piece_percent": 75, "daylight_through_a_10_nm_film_percent": 77, "width_of_hyperbolic_range_eV": 0.13, "absorption_of_a_small_sphere_in_water_um2_per_um3": {"400 to 700 nm": 3.5, "700 to 1350 nm": 3.2}, "mean_interband_ε2_from_800_to_2500_nm": 0.45}, "structure": {"cell": {"a": 7.47, "b": 7.651, "c": 10.81}, "sites": [["Zn", "4e", 0, 0.25, 0.6283], ["In", "4a", 0, 0, 0], ["Sn", "4c", 0.25, 0.25, 0.25], ["S", "8h", 0, 0.0011, 0.7558], ["S", "8i", 0.2422, 0.25, 0.0013]], "relaxed_in": "r²SCAN", "starting_structure": "a calculated one from the Alexandria database"}, "ground_state": {"method": "r²SCAN", "program": "dft", "energy_above_hull_meV_per_atom": 87, "magnetic_order": "none"}, "notes_on_the_results": {"notes": ["The free electrons' plasma energy is 2.54 eV (2.2 along a, 3.0 along b and 2.4 along c). The plasmon is given for light polarised along b, where the crystal conducts best. With the transitions between bands, the lowest plasmon lies at 1.03 eV, where that polarisation's ε₁ rises through zero and ε₂, with the free electrons' part, is 1.1. By axis, the lowest plasmons are: 0.79 eV along a, 1.03 eV along b and 0.82 eV along c.", "Up to 8 eV, the mean ε₂ of the transitions between bands has local peaks of 1.5 at 1.7 eV and 11 at 4.8 eV. For light polarised along b, the ε₂ of the transitions between bands is already over 1 at 0.3 eV, the lowest energy that is looked at, so no onset is given. But it falls under 1 higher up. Counting only energies below 5 eV, it stays there longest from 0.37 eV, and that stretch ends at 1.52 eV. It stays under 1 from the plasmon up to 1.52 eV, which is a clear window of 0.49 eV.", "At 633 nm, depending on the polarisation, it reflects 22% along a, 20% along b and 19% along c, a contrast of 4 points by the unrounded values.", "Between 0.5 and 5 eV, a small sphere of it in water absorbs with its most prominent peak at 0.69 eV, where its cross-section for each volume is 27 μm² per μm³ and ε is −3.7 + 1.7i for the polarisation that absorbs most. The sphere's plasmon needs ε₁ near −3.5 and a small ε₂.", "From 0.83 eV to 0.96 eV the crystal is hyperbolic: ε₁ is negative for one polarisation and positive for another, and in both larger in size than ε₂. The loss matters least at 0.88 eV, where ε is 1.8 + 0.71i along a, −3.2 + 1.3i along b and 1.3 + 0.90i along c. Its lower end is set by the positive ε₁, and just beyond it ε is 0.69 + 0.87i along a. Its upper end is set by the negative ε₁, and just beyond it ε is −1.1 + 1.1i along b."]}, "run_times": {"this_property": ["r²SCAN single point with independent-particle optics (14 atoms, 192 k-points, 96-point k-mesh for the optics, 153 bands, k·p interpolation between the k-points): 1.8 min on 4 vCPUs (AMD EPYC)."]}}